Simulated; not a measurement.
{"formula": "C12H23PSe", "space_group": "P-1", "property": "electric field gradients and quadrupole couplings", "method": {"name": "r²SCAN+rVV10", "program": "dft", "known_error": "In our tests on 74 crystals, 83 quadrupole couplings of various elements lay typically 10% from the measured ones, and within 25% four times in five, though small ones can be far off."}, "notes": ["The gradients are for atoms at rest. Vzz is the tensor's principal value of largest size. A coupling is the size of eQVzz/h, for the isotope's tabulated quadrupole moment Q (Stone, IAEA, INDC(NDS)-0833, 2021). A site's number counts its element's sites in the structure's order.", "Our tests had no ²H. Where water or a CH₃, NH₃ or NH₄ group turns, a measured coupling is an average, and can be far smaller.", "The remaining notes are on the crystal's structure and ground state.", "In a crystal of molecules, the gap in r²SCAN+rVV10 was typically 35 to 45% narrower than by G₀W₀ in our tests."], "caution": "Some of these results are doubtful; see the notes after them.", "structure": {"cell": {"a": 7.238, "b": 8.939, "c": 10.005, "alpha": 110.81, "beta": 93.54, "gamma": 91.53}, "sites": [["C", "2i", 0.0065, 0.2215, 0.0741], ["C", "2i", 0.0233, 0.2024, 0.2201], ["C", "2i", 0.11, 0.3478, 0.344], ["C", "2i", 0.1792, 0.2045, 0.9889], ["C", "2i", 0.1795, 0.794, 0.4099], ["C", "2i", 0.2221, 0.9634, 0.5164], ["C", "2i", 0.2285, 0.5939, 0.1619], ["C", "2i", 0.2513, 0.7684, 0.2637], ["C", "2i", 0.3175, 0.3876, 0.3462], ["C", "2i", 0.3719, 0.2611, 0.0677], ["C", "2i", 0.4348, 0.2398, 0.3156], ["C", "2i", 0.4462, 0.1558, 0.1517], ["H", "2i", 0.0537, 0.663, 0.9098], ["H", "2i", 0.0298, 0.452, 0.3504], ["H", "2i", 0.0297, 0.7656, 0.3952], ["H", "2i", 0.0933, 0.3271, 0.4443], ["H", "2i", 0.0986, 0.8674, 0.9951], ["H", "2i", 0.1175, 0.8161, 0.7523], ["H", "2i", 0.0949, 0.0942, 0.2149], ["H", "2i", 0.0864, 0.5465, 0.1577], ["H", "2i", 0.1573, 0.2646, 0.9114], ["H", "2i", 0.1595, 0.9836, 0.6176], ["H", "2i", 0.17, 0.0524, 0.4738], ["H", "2i", 0.1911, 0.0777, 0.9244], ["H", "2i", 0.1751, 0.8421, 0.2141], ["H", "2i", 0.2404, 0.7085, 0.4535], ["H", "2i", 0.2573, 0.5813, 0.0521], ["H", "2i", 0.3613, 0.4763, 0.4515], ["H", "2i", 0.3712, 0.9886, 0.5412], ["H", "2i", 0.3678, 0.0404, 0.112], ["H", "2i", 0.3768, 0.1591, 0.3643], ["H", "2i", 0.3978, 0.8087, 0.2762], ["H", "2i", 0.4099, 0.8693, 0.8705], ["H", "2i", 0.4257, 0.7218, 0.6337], ["H", "2i", 0.4659, 0.2626, 0.9867], ["P", "2i", 0.3886, 0.4618, 0.2072], ["Se", "2i", 0.3356, 0.4347, 0.7448]], "relaxed_in": "r²SCAN+rVV10", "starting_structure": "a measured one from the Crystallography Open Database"}, "values": {"sites": {"C1": {"Vzz_1e21_V_per_m2": -0.66, "asymmetry": 0.73}, "C2": {"Vzz_1e21_V_per_m2": -0.41, "asymmetry": 0.65}, "C3": {"Vzz_1e21_V_per_m2": 0.85, "asymmetry": 0.87}, "C4": {"Vzz_1e21_V_per_m2": -0.93, "asymmetry": 1.0}, "C5": {"Vzz_1e21_V_per_m2": -0.43, "asymmetry": 0.66}, "C6": {"Vzz_1e21_V_per_m2": 0.44, "asymmetry": 0.38}, "C7": {"Vzz_1e21_V_per_m2": 1.07, "asymmetry": 0.45}, "C8": {"Vzz_1e21_V_per_m2": 0.98, "asymmetry": 0.76}, "C9": {"Vzz_1e21_V_per_m2": 0.91, "asymmetry": 0.97}, "C10": {"Vzz_1e21_V_per_m2": -0.88, "asymmetry": 0.82}, "C11": {"Vzz_1e21_V_per_m2": -0.99, "asymmetry": 0.88}, "C12": {"Vzz_1e21_V_per_m2": 0.93, "asymmetry": 0.98}, "H1": {"Vzz_1e21_V_per_m2": 2.72, "asymmetry": 0.01, "Vzz_axis": "towards a neighbouring C", "isotope": "2H", "quadrupole_coupling_size_MHz": 0.188, "highest_NQR_line_MHz": 0.141}, "H2": {"Vzz_1e21_V_per_m2": 2.7, "asymmetry": 0.02, "Vzz_axis": "towards a neighbouring C", "isotope": "2H", "quadrupole_coupling_size_MHz": 0.186, "highest_NQR_line_MHz": 0.141}, "H3": {"Vzz_1e21_V_per_m2": 2.7, "asymmetry": 0.03, "Vzz_axis": "towards a neighbouring C", "isotope": "2H", "quadrupole_coupling_size_MHz": 0.187, "highest_NQR_line_MHz": 0.141}, "H4": {"Vzz_1e21_V_per_m2": 2.7, "asymmetry": 0.02, "Vzz_axis": "towards a neighbouring C", "isotope": "2H", "quadrupole_coupling_size_MHz": 0.187, "highest_NQR_line_MHz": 0.141}, "H5": {"Vzz_1e21_V_per_m2": 2.75, "asymmetry": 0.04, "Vzz_axis": "towards a neighbouring C", "isotope": "2H", "quadrupole_coupling_size_MHz": 0.19, "highest_NQR_line_MHz": 0.144}, "H6": {"Vzz_1e21_V_per_m2": 2.74, "asymmetry": 0.04, "Vzz_axis": "towards a neighbouring C", "isotope": "2H", "quadrupole_coupling_size_MHz": 0.189, "highest_NQR_line_MHz": 0.144}, "H7": {"Vzz_1e21_V_per_m2": 2.75, "asymmetry": 0.02, "Vzz_axis": "towards a neighbouring C", "isotope": "2H", "quadrupole_coupling_size_MHz": 0.19, "highest_NQR_line_MHz": 0.143}, "H8": {"Vzz_1e21_V_per_m2": 2.73, "asymmetry": 0.03, "Vzz_axis": "towards a neighbouring C", "isotope": "2H", "quadrupole_coupling_size_MHz": 0.189, "highest_NQR_line_MHz": 0.143}, "H9": {"Vzz_1e21_V_per_m2": 2.68, "asymmetry": 0.02, "Vzz_axis": "towards a neighbouring C", "isotope": "2H", "quadrupole_coupling_size_MHz": 0.185, "highest_NQR_line_MHz": 0.14}, "H10": {"Vzz_1e21_V_per_m2": 2.82, "asymmetry": 0.02, "Vzz_axis": "towards a neighbouring C", "isotope": "2H", "quadrupole_coupling_size_MHz": 0.195, "highest_NQR_line_MHz": 0.147}, "H11": {"Vzz_1e21_V_per_m2": 2.82, "asymmetry": 0.02, "Vzz_axis": "towards a neighbouring C", "isotope": "2H", "quadrupole_coupling_size_MHz": 0.195, "highest_NQR_line_MHz": 0.147}, "H12": {"Vzz_1e21_V_per_m2": 2.73, "asymmetry": 0.04, "Vzz_axis": "towards a neighbouring C", "isotope": "2H", "quadrupole_coupling_size_MHz": 0.189, "highest_NQR_line_MHz": 0.143}, "H13": {"Vzz_1e21_V_per_m2": 2.75, "asymmetry": 0.03, "Vzz_axis": "towards a neighbouring C", "isotope": "2H", "quadrupole_coupling_size_MHz": 0.19, "highest_NQR_line_MHz": 0.144}, "H14": {"Vzz_1e21_V_per_m2": 2.75, "asymmetry": 0.04, "Vzz_axis": "towards a neighbouring C", "isotope": "2H", "quadrupole_coupling_size_MHz": 0.19, "highest_NQR_line_MHz": 0.144}, "H15": {"Vzz_1e21_V_per_m2": 2.6, "asymmetry": 0.02, "Vzz_axis": "towards a neighbouring C", "isotope": "2H", "quadrupole_coupling_size_MHz": 0.18, "highest_NQR_line_MHz": 0.136}, "H16": {"Vzz_1e21_V_per_m2": 2.74, "asymmetry": 0.03, "Vzz_axis": "towards a neighbouring C", "isotope": "2H", "quadrupole_coupling_size_MHz": 0.189, "highest_NQR_line_MHz": 0.143}, "H17": {"Vzz_1e21_V_per_m2": 2.83, "asymmetry": 0.01, "Vzz_axis": "towards a neighbouring C", "isotope": "2H", "quadrupole_coupling_size_MHz": 0.196, "highest_NQR_line_MHz": 0.148}, "H18": {"Vzz_1e21_V_per_m2": 2.77, "asymmetry": 0.02, "Vzz_axis": "towards a neighbouring C", "isotope": "2H", "quadrupole_coupling_size_MHz": 0.192, "highest_NQR_line_MHz": 0.145}, "H19": {"Vzz_1e21_V_per_m2": 2.77, "asymmetry": 0.02, "Vzz_axis": "towards a neighbouring C", "isotope": "2H", "quadrupole_coupling_size_MHz": 0.191, "highest_NQR_line_MHz": 0.144}, "H20": {"Vzz_1e21_V_per_m2": 2.66, "asymmetry": 0.03, "Vzz_axis": "towards a neighbouring C", "isotope": "2H", "quadrupole_coupling_size_MHz": 0.184, "highest_NQR_line_MHz": 0.139}, "H21": {"Vzz_1e21_V_per_m2": 2.81, "asymmetry": 0.03, "Vzz_axis": "towards a neighbouring C", "isotope": "2H", "quadrupole_coupling_size_MHz": 0.194, "highest_NQR_line_MHz": 0.147}, "H22": {"Vzz_1e21_V_per_m2": 2.79, "asymmetry": 0.04, "Vzz_axis": "towards a neighbouring C", "isotope": "2H", "quadrupole_coupling_size_MHz": 0.193, "highest_NQR_line_MHz": 0.147}, "H23": {"Vzz_1e21_V_per_m2": 2.73, "asymmetry": 0.02, "Vzz_axis": "towards a neighbouring C", "isotope": "2H", "quadrupole_coupling_size_MHz": 0.189, "highest_NQR_line_MHz": 0.142}, "P": {"Vzz_1e21_V_per_m2": 1.38, "asymmetry": 0.81}, "Se": {"Vzz_1e21_V_per_m2": 49.2, "asymmetry": 0.05}}}, "ground_state": {"method": "r²SCAN+rVV10", "program": "dft", "energy_above_hull_meV_per_atom": 48, "magnetic_order": "none"}, "notes_on_the_results": {"notes": ["Where the asymmetry is near 1, Vzz's sign and axis say little."]}, "run_times": {"this_property": ["r²SCAN+rVV10 single point with electric field gradients (74 atoms, 75 k-points): 31 s on 16 vCPUs (AMD EPYC)."]}}